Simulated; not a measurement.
{"formula": "NaBi(SeO4)2", "space_group": "C2/m", "property": "Bader charges", "method": {"name": "r²SCAN, with Bader's analysis of the density", "program": "our DFT code", "known_error": "In our tests on over 100 crystals, our DFT code's and VASP's mean charges of an element differed by 0.01 e in the median, and by about 0.3 e at most, in perchlorates, where our DFT code's match a calculation with all the electrons."}, "notes": ["Sites are numbered by element in the order of the structure's list, and are given only where an element's atoms differ by 0.05 e or more.", "A Bader charge is not an oxidation state: in a salt it's usually smaller, and in an alloy it also counts how the atoms share the space.", "Our own script averages the atoms' charges, and gives any maximum of the density on a bond between two like atoms of a non-metal or metalloid to those atoms.", "The values leave out spin–orbit coupling.", "The remaining notes are on the crystal's structure and ground state.", "With spin–orbit coupling a gap in r²SCAN is usually too narrow, so it needn't be nearer the real one than the gap without."], "structure": {"cell": {"a": 8.613, "b": 5.729, "c": 7.567, "beta": 90.36}, "sites": [["Na", "2a", 0, 0, 0], ["Bi", "2c", 0, 0, 0.5], ["Se", "4i", 0.364, 0, 0.2518], ["O", "4i", 0.26, 0, 0.0754], ["O", "4i", 0.2669, 0, 0.4408], ["O", "8j", 0.0232, 0.2636, 0.7413]], "relaxed_in": "r²SCAN", "starting_structure": "a calculated one, made by putting other elements into a structure from the Materials Project or the Crystallography Open Database and relaxing it with the learned potential PET-OMat"}, "values": {"mean_charges_e": {"Na": 0.91, "Bi": 2.15, "Se": 2.97, "O": -1.13}, "charges_of_unlike_sites_e": {"O1": -1.07, "O2": -1.14, "O3": -1.14}, "mean_basin_volumes_Å3": {"Na": 8.8, "Bi": 17.9, "Se": 8.7, "O": 17.4}}, "ground_state": {"method": "r²SCAN", "program": "our DFT code", "energy_above_hull_meV_per_atom": 23, "magnetic_order": "none"}, "notes_on_the_results": {"notes": ["The remaining notes are on the crystal's structure and ground state.", "The crystal lies 23 meV per atom above another structure of this formula, one from OQMD in space group I-4.", "Without spin–orbit coupling, a wide gap in r²SCAN of an oxide of Bi is typically within about 10% of the measured edge of absorption."]}, "run_times": {"this_property": ["Our DFT code, r²SCAN single point with Bader charges (12 atoms, 196 k-points): 29 s on 4 vCPUs (Intel Xeon)."]}}